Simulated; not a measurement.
{"series": "A surface atom takes a neighbour's end group (the surface: Si(100)-(2×1), with one X on each dimer atom; the site: 1; the atom's end groups: X₃; the atom's bonds to the solid: 1; the earlier steps: 2 × X₂; the atom's replaced neighbours: 3 Ge; the group that moves: X)", "what_changes": "the halogen X", "about": "These values are gathered from the members' own records, and the series may have further members that aren't given here. A pair of members is compared in the methods that have both. The methods disagree on it if two put it in opposite orders, each by more than any stated margin, and it's otherwise too close to tell if one is within that margin. Signs are counted likewise. A percentage is null where the mean size is within the margin. Agreement between methods doesn't show that they're right.", "quantities": [{"quantity": "the barrier from the lowest earlier minimum on the surface to the saddle, in eV", "methods_and_checks": ["Plane-wave PAW DFT on slabs in the DFT code, with no zero-point terms. A learned potential proposed the structures, r²SCAN+rVV10 converged them, and any other method is a single point on those. Against seven measured activation energies of eliminations from silanes, halodisilanes and germanes in the gas, r²SCAN+rVV10 with zero-point terms was off by 0.18 eV on average (8%), and missed our mark on the changes between like reactions (0.28 eV off, or about 100% of their mean size). On those molecules ωB97M-V (7%) and CCSD(T) (5%) met our marks. Taking SiF₂, SiCl₂, GeCl₂ or GeBr₂ out of a whole dimer on a perfect (100) terrace needed about twice the energy that their measured desorption temperatures imply (2.1 eV or 93% more, for an assumed prefactor of 10¹⁴ per second), which missed our mark, so a real face probably loses them by another route. RPBE has no dispersion term, so can put a state that dispersion binds, as it does a large adsorbed molecule, far too high. The methods' agreement is therefore also counted without it. A value “on a cluster” is a hybrid's on the slab, corrected to the named method on a cluster that is cut from it, and so isn't independent of that hybrid's."], "members": [{"member": "F", "note": "Earlier steps left its group in a pit, and the value includes the relief of any strain there.", "r²SCAN+rVV10": 0.58, "HSE06-D3(BJ)": 0.62, "rev-vdW-DF2": 0.5, "RPBE": 0.45, "ωB97M-V on a cluster": 0.65}, {"member": "Cl", "note": "Its own record lists a doubt. Earlier steps left its group in a pit, and the value includes the relief of any strain there. Its layer is crowded, and the value includes that strain or its relief.", "r²SCAN+rVV10": 0.4, "HSE06-D3(BJ)": 0.46, "rev-vdW-DF2": 0.31, "RPBE": 0.02, "ωB97M-V on a cluster": 0.5}], "agreement": {"margin": 0.03, "all methods but RPBE and ωB97M-V on a cluster": {"on_each_member's_sign": {"agree": 2, "disagree": 0}, "on_each_pair's_order": {"agree": 1, "disagree": 0}}, "all methods": {"on_each_member's_sign": {"agree": 1, "disagree": 0, "too_close_to_tell": 1}, "on_each_pair's_order": {"agree": 1, "disagree": 0}}, "HSE06-D3(BJ) against r²SCAN+rVV10": {"on_each_member's_sign": {"agree": 2, "disagree": 0}, "on_each_pair's_order": {"agree": 1, "disagree": 0}, "mean_difference": 0.05, "mean_absolute_difference_as_percent_of_the_mean_size": 10.2, "mean_absolute_difference_in_changes_between_members_as_percent_of_their_mean_size": 11.1}, "rev-vdW-DF2 against r²SCAN+rVV10": {"on_each_member's_sign": {"agree": 2, "disagree": 0}, "on_each_pair's_order": {"agree": 1, "disagree": 0}, "mean_difference": -0.085, "mean_absolute_difference_as_percent_of_the_mean_size": 17.3, "mean_absolute_difference_in_changes_between_members_as_percent_of_their_mean_size": 5.6}, "RPBE against r²SCAN+rVV10": {"on_each_member's_sign": {"agree": 1, "disagree": 0, "too_close_to_tell": 1}, "on_each_pair's_order": {"agree": 1, "disagree": 0}, "mean_difference": -0.255, "mean_absolute_difference_as_percent_of_the_mean_size": 52.0, "mean_absolute_difference_in_changes_between_members_as_percent_of_their_mean_size": 138.9}, "ωB97M-V on a cluster against r²SCAN+rVV10": {"on_each_member's_sign": {"agree": 2, "disagree": 0}, "on_each_pair's_order": {"agree": 1, "disagree": 0}, "mean_difference": 0.085, "mean_absolute_difference_as_percent_of_the_mean_size": 17.3, "mean_absolute_difference_in_changes_between_members_as_percent_of_their_mean_size": 16.7}}}, {"quantity": "the largest rise on the whole way from the reactants to the products, any desorption included, in eV", "methods_and_checks": ["Plane-wave PAW DFT on slabs in the DFT code, with no zero-point terms. A learned potential proposed the structures, r²SCAN+rVV10 converged them, and any other method is a single point on those. Against seven measured activation energies of eliminations from silanes, halodisilanes and germanes in the gas, r²SCAN+rVV10 with zero-point terms was off by 0.18 eV on average (8%), and missed our mark on the changes between like reactions (0.28 eV off, or about 100% of their mean size). On those molecules ωB97M-V (7%) and CCSD(T) (5%) met our marks. Taking SiF₂, SiCl₂, GeCl₂ or GeBr₂ out of a whole dimer on a perfect (100) terrace needed about twice the energy that their measured desorption temperatures imply (2.1 eV or 93% more, for an assumed prefactor of 10¹⁴ per second), which missed our mark, so a real face probably loses them by another route. RPBE has no dispersion term, so can put a state that dispersion binds, as it does a large adsorbed molecule, far too high. The methods' agreement is therefore also counted without it. A value “on a cluster” is a hybrid's on the slab, corrected to the named method on a cluster that is cut from it, and so isn't independent of that hybrid's."], "members": [{"member": "F", "note": "Earlier steps left its group in a pit, and the value includes the relief of any strain there.", "r²SCAN+rVV10": 0.58, "HSE06-D3(BJ)": 0.62, "rev-vdW-DF2": 0.5, "RPBE": 0.45, "ωB97M-V on a cluster": 0.65}, {"member": "Cl", "note": "Its own record lists a doubt. Earlier steps left its group in a pit, and the value includes the relief of any strain there. Its layer is crowded, and the value includes that strain or its relief.", "r²SCAN+rVV10": 0.4, "HSE06-D3(BJ)": 0.46, "rev-vdW-DF2": 0.31, "RPBE": 0.02, "ωB97M-V on a cluster": 0.5}], "agreement": {"margin": 0.03, "all methods but RPBE and ωB97M-V on a cluster": {"on_each_member's_sign": {"agree": 2, "disagree": 0}, "on_each_pair's_order": {"agree": 1, "disagree": 0}}, "all methods": {"on_each_member's_sign": {"agree": 1, "disagree": 0, "too_close_to_tell": 1}, "on_each_pair's_order": {"agree": 1, "disagree": 0}}, "HSE06-D3(BJ) against r²SCAN+rVV10": {"on_each_member's_sign": {"agree": 2, "disagree": 0}, "on_each_pair's_order": {"agree": 1, "disagree": 0}, "mean_difference": 0.05, "mean_absolute_difference_as_percent_of_the_mean_size": 10.2, "mean_absolute_difference_in_changes_between_members_as_percent_of_their_mean_size": 11.1}, "rev-vdW-DF2 against r²SCAN+rVV10": {"on_each_member's_sign": {"agree": 2, "disagree": 0}, "on_each_pair's_order": {"agree": 1, "disagree": 0}, "mean_difference": -0.085, "mean_absolute_difference_as_percent_of_the_mean_size": 17.3, "mean_absolute_difference_in_changes_between_members_as_percent_of_their_mean_size": 5.6}, "RPBE against r²SCAN+rVV10": {"on_each_member's_sign": {"agree": 1, "disagree": 0, "too_close_to_tell": 1}, "on_each_pair's_order": {"agree": 1, "disagree": 0}, "mean_difference": -0.255, "mean_absolute_difference_as_percent_of_the_mean_size": 52.0, "mean_absolute_difference_in_changes_between_members_as_percent_of_their_mean_size": 138.9}, "ωB97M-V on a cluster against r²SCAN+rVV10": {"on_each_member's_sign": {"agree": 2, "disagree": 0}, "on_each_pair's_order": {"agree": 1, "disagree": 0}, "mean_difference": 0.085, "mean_absolute_difference_as_percent_of_the_mean_size": 17.3, "mean_absolute_difference_in_changes_between_members_as_percent_of_their_mean_size": 16.7}}}, {"quantity": "the reaction energy, in eV", "methods_and_checks": ["Plane-wave PAW DFT on slabs in the DFT code, with no zero-point terms. A learned potential proposed the structures, r²SCAN+rVV10 converged them, and any other method is a single point on those. Against seven measured activation energies of eliminations from silanes, halodisilanes and germanes in the gas, r²SCAN+rVV10 with zero-point terms was off by 0.18 eV on average (8%), and missed our mark on the changes between like reactions (0.28 eV off, or about 100% of their mean size). On those molecules ωB97M-V (7%) and CCSD(T) (5%) met our marks. Taking SiF₂, SiCl₂, GeCl₂ or GeBr₂ out of a whole dimer on a perfect (100) terrace needed about twice the energy that their measured desorption temperatures imply (2.1 eV or 93% more, for an assumed prefactor of 10¹⁴ per second), which missed our mark, so a real face probably loses them by another route. RPBE has no dispersion term, so can put a state that dispersion binds, as it does a large adsorbed molecule, far too high. The methods' agreement is therefore also counted without it. A value “on a cluster” is a hybrid's on the slab, corrected to the named method on a cluster that is cut from it, and so isn't independent of that hybrid's."], "members": [{"member": "F", "note": "Earlier steps left its group in a pit, and the value includes the relief of any strain there.", "r²SCAN+rVV10": -0.09, "HSE06-D3(BJ)": -0.2, "rev-vdW-DF2": -0.44, "RPBE": -1.48, "ωB97M-V on a cluster": 0.08}, {"member": "Cl", "note": "Its own record lists a doubt. Earlier steps left its group in a pit, and the value includes the relief of any strain there. Its layer is crowded, and the value includes that strain or its relief. It's to the lowest product found, which is at another bond or site than the path. The path's own is -1.00 eV in r²SCAN+rVV10.", "r²SCAN+rVV10": -1.47, "HSE06-D3(BJ)": -1.16, "rev-vdW-DF2": -1.52, "RPBE": -3.83}], "agreement": {"margin": 0.03, "all methods but RPBE and ωB97M-V on a cluster": {"on_each_member's_sign": {"agree": 2, "disagree": 0}, "on_each_pair's_order": {"agree": 1, "disagree": 0}}, "all methods": {"on_each_member's_sign": {"agree": 1, "disagree": 1}, "on_each_pair's_order": {"agree": 1, "disagree": 0}}, "HSE06-D3(BJ) against r²SCAN+rVV10": {"on_each_member's_sign": {"agree": 2, "disagree": 0}, "on_each_pair's_order": {"agree": 1, "disagree": 0}, "mean_difference": 0.1, "mean_absolute_difference_as_percent_of_the_mean_size": 26.9, "mean_absolute_difference_in_changes_between_members_as_percent_of_their_mean_size": 30.4}, "rev-vdW-DF2 against r²SCAN+rVV10": {"on_each_member's_sign": {"agree": 2, "disagree": 0}, "on_each_pair's_order": {"agree": 1, "disagree": 0}, "mean_difference": -0.2, "mean_absolute_difference_as_percent_of_the_mean_size": 25.6, "mean_absolute_difference_in_changes_between_members_as_percent_of_their_mean_size": 21.7}, "RPBE against r²SCAN+rVV10": {"on_each_member's_sign": {"agree": 2, "disagree": 0}, "on_each_pair's_order": {"agree": 1, "disagree": 0}, "mean_difference": -1.88, "mean_absolute_difference_as_percent_of_the_mean_size": 240.4, "mean_absolute_difference_in_changes_between_members_as_percent_of_their_mean_size": 70.3}}}]}